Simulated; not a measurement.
{"formula": "CaVSiO5", "space_group": "C2/c", "property": "effective masses", "method": {"name": "r²SCAN+U without spin–orbit coupling or phonons, as the bare bands' conductivity masses, averaged over each edge's carriers at 300 K", "program": "The DFT code and BoltzTraP2 26.3.1"}, "notes": ["A carrier's mass is the harmonic mean over directions.", "The distance to the next band is the least at one k-point, among the states within 0.1 eV of the edge.", "The moments are held in their order, which a real crystal may have lost at 300 K. Another order, even of nearly the same energy, can halve or double a heavy mass.", "Values are capped at 50 mₑ. A heavier mass is only rough, and the interpolation's noise can make it far too light.", "These masses can depend strongly on the U, and with the same U two codes differed by a quarter in one of our tests. Real carriers in such a crystal may hop as small polarons, which are left out.", "The remaining notes are on the crystal's structure and ground state.", "r²SCAN+U can choose the wrong magnetic order, or give one to a crystal that really has none.", "A U can give moments to a compound with one d electron that really has none, as it does the metal SrVO₃, and VO₂, whose ions really pair."], "caution": "Some of these results are doubtful; see the notes after them.", "structure": {"cell": {"a": 6.534, "b": 8.67, "c": 6.91, "beta": 113.41}, "sites": [["Ca", "4e", 0, 0.3318, 0.25], ["V", "4a", 0, 0, 0], ["Si", "4e", 0, 0.6822, 0.25], ["O", "4e", 0, 0.0637, 0.25], ["O", "8f", 0.1037, 0.2111, 0.6155], ["O", "8f", 0.1854, 0.4346, 0.911]], "relaxed_in": "r²SCAN+U (U = 1 eV on V)", "starting_structure": "a calculated one from the Materials Project"}, "values": {"electron_mass_mₑ": 2.0, "electron_masses_by_direction_mₑ": {"along c": 0.72, "normal to the bc plane": 12, "along b": "over 50"}, "electron_density_of_states_mass_mₑ": 7.4, "effective_density_of_conduction_states_at_300_K_per_cm3": 5e+20, "distance_to_the_next_conduction_band_of_its_spin_eV": 0.0, "hole_mass_mₑ": 5.1, "hole_masses_by_direction_mₑ": {"at 7° from the normal to the bc plane": 2.1, "along b": 16, "at 7° from c": 19}, "hole_density_of_states_mass_mₑ": 6.6, "effective_density_of_valence_states_at_300_K_per_cm3": 4.3e+20, "distance_to_the_next_valence_band_of_its_spin_eV": 0.07}, "ground_state": {"method": "r²SCAN+U", "program": "dft", "energy_above_hull_meV_per_atom": 0, "magnetic_order": "antiferromagnetic", "kind_of_order_is_decided_in_this_method": false}, "notes_on_the_results": {"notes": ["Electrons: 0.72 mₑ along c, 11.9 normal to the bc plane and 440 along b, with a harmonic mean of 2.02. Their density-of-states mass, with all bands and valleys, is 7.35 mₑ. Two bands of one spin meet at the edge.", "The gap of these bands, 0.89 eV, is well under HSE06's, 2.41, but HSE06 can overstate the gaps of such compounds, so either may be the nearer.", "The magnetic cell is twice as large as the crystal's primitive cell. That folds the bands, so the next band can be the same one, brought from another wavevector.", "The remaining notes are on the crystal's structure and ground state.", "The magnetic order is undecided, since the lowest states are too close to rank with confidence.", "The gap depends on the order: in r²SCAN+U and on the same k-points, another state, with a net moment of 1.0 μB per formula unit, has a gap that is 0.28 eV narrower."], "on_the_method": {"known_error": "We have no test on magnets or on bands as narrow as its holes', whose masses depend strongly on the functional and the U, and whose real carriers often hop as small polarons."}}, "run_times": {"this_property": ["r²SCAN+U single point with band energies, 5 runs (32 atoms, 120 k-points, spin-polarised): from 36 s (bands at 52 k-points) to 80 s (bands at 320 k-points) on 16 vCPUs (AMD EPYC), summing to 5.8 min.", "BoltzTraP2, band interpolation and Boltzmann transport (32 atoms, 8 bands, 553 irreducible k-points): 5 s on 4 vCPUs (AMD EPYC).", "Together these used 94 vCPU-minutes."]}}